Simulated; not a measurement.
{"formula": "GeSe", "space_group": "Pnma", "property": "relaxed structure and ground state", "method": {"name": "BEEF-vdW", "program": "VASP 6.6.1", "in_general": "The crystal is relaxed with density functional theory in VASP, a plane-wave PAW code, using BEEF-vdW, a nonlocal van der Waals functional that was trained on molecules, solids and surfaces, with spin. DFT starts from a learned potential's guess (PET-MAD or PET-OMat) where that lies near the starting structure, and from the starting structure too where the guess goes far. A few collinear magnetic orders are tried wherever a moment survives, and the relaxation keeps the starting symmetry unless such an order lowers it. All this is at 0 K, for perfectly ordered crystals, without zero-point energy, spin–orbit coupling or a Hubbard U. VASP gives the energies, forces and stresses, and our own optimiser moves the atoms and the cell, with the stress corrected for the finite cutoff."}, "structure": {"cell": {"a": 11.497, "b": 3.881, "c": 4.718}, "sites": [["Ge", "4c", 0.1302, 0.25, 0.129], ["Se", "4c", 0.35, 0.25, 0.9971]], "relaxed_in": "BEEF-vdW", "starting_structure": "a measured one from the Crystallography Open Database", "before_relaxation": {"space_group": "Pnma", "cell": {"a": 10.79, "b": 3.82, "c": 4.38}, "sites": [["Ge", "4c", 0.121, 0.25, 0.106], ["Se", "4c", 0.352, 0.25, 0.997]]}}, "values": {"volume_Å3_per_atom": 26.31, "density_g_per_cm3": 4.78, "formation_energy_eV_per_atom": -0.251, "band_gap_eV": 1.14, "least_direct_gap_eV": 1.15, "magnetic_order": "none"}, "measured": ["Measured at an unlisted temperature: a = 10.790 Å, b = 3.820 Å and c = 4.380 Å (Okazaki, Journal of the Physical Society of Japan 13, 1151, 1958; COD 1528768). The relaxed volume is 16.6% larger. In the measured cell, the relaxed fractional coordinates put every atom within 0.15 Å of its measured place."], "notes_on_the_results": {"notes": ["Relaxed GeSe: space group Pnma, 8 atoms in the primitive cell, 26.31 Å³ per atom, 4.78 g/cm³", "Neighbours: Ge has 3 Se (1 at 2.60 and 2 at 2.61 Å) [GeSe₃ trigonal pyramid]. Se has 3 Ge (1 at 2.60 and 2 at 2.61 Å). The shortest Ge–Ge distance is 3.77 Å.", "The strongest bonds, judged by their lengths, form layers, and the shortest contact between those is Ge–Se at 3.67 Å.", "Formation energy: −0.251 eV per atom, from Ge (space group Fd-3m) and trigonal Se (space group P3_121).", "Magnetism: no moments survive from a start with parallel spins.", "Band gap (BEEF-vdW): 1.14 eV, indirect, from Γ to a point near k = (0, 0.43, 0.15). The least direct gap is 1.15 eV, at Γ. Here k is in the reciprocal axes of the conventional cell."]}, "run_times": {"this_calculation": ["VASP, BEEF-vdW single point (8 atoms, 24 k-points, spin-polarised, light settings): 41 s on 16 vCPUs (AMD EPYC).", "The learned potential PET-OMat, finite-difference Hessian to precondition DFT's relaxation, 2 runs (8 atoms): 9 to 11 s each on 4 vCPUs (Intel Xeon).", "VASP, BEEF-vdW relaxation, 2 runs (8 atoms, 4 steps): 2.1 min (100 k-points) and 2.2 min (50 k-points) on 16 vCPUs (Intel Xeon).", "VASP, BEEF-vdW single point with band energies (8 atoms, 40 k-points, bands at 173 k-points): 2.6 min on 16 vCPUs (AMD EPYC).", "Together these used 2.0 vCPU-hours."]}}